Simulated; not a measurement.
{"series": "CH3NHCH*, on the clean faces of conductors", "what_changes": "the face", "about": "These values are gathered from the members' own records, and the series may have further members that aren't given here. A pair of members is compared in the methods that have both. The methods disagree on it if two put it in opposite orders, each by more than any stated margin, and it's otherwise too close to tell if one is within that margin. Signs are counted likewise. A percentage is null where the mean size is within the margin. Agreement between methods doesn't show that they're right.", "quantities": [{"quantity": "the energy of 2 CH4(g) + NH3(g) → CH3NHCH* + 3 H2(g), in eV", "methods_and_checks": ["Plane-wave PAW DFT. rev-vdW-DF2 made the structures and vibrations, from starts that learned potentials proposed, and r²SCAN+rVV10, optB88-vdW and RPBE are single points on those structures. optB88-vdW is close kin to rev-vdW-DF2, so their agreement shows little, and RPBE has no dispersion, so it binds large fragments too weakly. A star marks what is adsorbed. Each fragment is alone in its cell on a clean face, where a film that grows is crowded and rough. Energies are electronic, with no zero-point energy unless they say so. Against 9 binding energies of H, O and small molecules on Ru, Rh and Ir, derived from measurements, the mean absolute error was 0.33 eV (29% of the mean size) in rev-vdW-DF2, 0.49 (43%) in r²SCAN+rVV10, 0.33 (29%) in optB88-vdW and 0.29 (25%) in RPBE. In rev-vdW-DF2, all of them were too strong. RPBE's error is mostly that of NH₃ and two alkanes, which it binds too weakly or not at all. In rev-vdW-DF2, 7 differences between them of over 0.2 eV (0.61 on average) were 25% off, and 100% had the right sign. So rev-vdW-DF2 missed our pass mark (0.2 eV and 25%, with differences under 50% off and 85% right in sign). Trends between faces are barely tested. No measured case had a halogen, a precursor or a large ligand, or was on Mo or a compound."], "members": [{"member": "Co(0001)", "rev-vdW-DF2": 1.75, "r²SCAN+rVV10": 2.06, "optB88-vdW": 1.81, "RPBE": 3.07}, {"member": "CoAl(110)", "note": "In DFT 1 of its 5 starts didn't stay whole, and the lowest of those became CH3NHC* + H*, so this minimum may be a high and short-lived one, whose energy is no guide to how strongly the face binds it.", "rev-vdW-DF2": 1.55, "r²SCAN+rVV10": 1.63, "optB88-vdW": 1.62, "RPBE": 2.69}, {"member": "CoSi₂(110)", "rev-vdW-DF2": 1.45, "r²SCAN+rVV10": 1.56, "optB88-vdW": 1.43, "RPBE": 2.49}, {"member": "CoSi₂(111)", "rev-vdW-DF2": 1.86, "r²SCAN+rVV10": 2.01, "optB88-vdW": 1.87, "RPBE": 2.93}, {"member": "Cu(111)", "rev-vdW-DF2": 2.72, "r²SCAN+rVV10": 2.89, "optB88-vdW": 2.69, "RPBE": 3.65}, {"member": "Ir(111)", "rev-vdW-DF2": 0.89, "r²SCAN+rVV10": 0.95, "optB88-vdW": 0.95, "RPBE": 2.19}, {"member": "MnP-type RhSi(011)", "rev-vdW-DF2": 1.77, "r²SCAN+rVV10": 1.99, "optB88-vdW": 1.72, "RPBE": 2.7}, {"member": "Mo(110)", "rev-vdW-DF2": 0.95, "r²SCAN+rVV10": 1.11, "optB88-vdW": 0.99, "RPBE": 2.15}, {"member": "Ni(111)", "rev-vdW-DF2": 1.74, "r²SCAN+rVV10": 2.0, "optB88-vdW": 1.74, "RPBE": 3.01}, {"member": "Rh(111)", "rev-vdW-DF2": 1.22, "r²SCAN+rVV10": 1.33, "optB88-vdW": 1.25, "RPBE": 2.51}, {"member": "W(110)", "rev-vdW-DF2": 0.77, "r²SCAN+rVV10": 0.83, "optB88-vdW": 0.83, "RPBE": 1.94}, {"member": "δ-Ni₂Si(100)", "rev-vdW-DF2": 1.76, "r²SCAN+rVV10": 1.9, "optB88-vdW": 1.77, "RPBE": 2.81}], "agreement": {"margin": 0.05, "all methods but RPBE": {"on_each_member's_sign": {"agree": 12, "disagree": 0}, "on_each_pair's_order": {"agree": 56, "disagree": 0, "too_close_to_tell": 10}}, "all methods": {"on_each_member's_sign": {"agree": 12, "disagree": 0}, "on_each_pair's_order": {"agree": 54, "disagree": 3, "too_close_to_tell": 9}}, "r²SCAN+rVV10 against rev-vdW-DF2": {"on_each_member's_sign": {"agree": 12, "disagree": 0}, "on_each_pair's_order": {"agree": 57, "disagree": 0, "too_close_to_tell": 9}, "mean_difference": 0.152, "mean_absolute_difference_as_percent_of_the_mean_size": 9.9, "mean_absolute_difference_in_changes_between_members_as_percent_of_their_mean_size": 15.1}, "optB88-vdW against rev-vdW-DF2": {"on_each_member's_sign": {"agree": 12, "disagree": 0}, "on_each_pair's_order": {"agree": 59, "disagree": 0, "too_close_to_tell": 7}, "mean_difference": 0.02, "mean_absolute_difference_as_percent_of_the_mean_size": 2.4, "mean_absolute_difference_in_changes_between_members_as_percent_of_their_mean_size": 7.8}, "RPBE against rev-vdW-DF2": {"on_each_member's_sign": {"agree": 12, "disagree": 0}, "on_each_pair's_order": {"agree": 55, "disagree": 2, "too_close_to_tell": 9}, "mean_difference": 1.14, "mean_absolute_difference_as_percent_of_the_mean_size": 74.4, "mean_absolute_difference_in_changes_between_members_as_percent_of_their_mean_size": 27.4}}}]}